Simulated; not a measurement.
{"formula": "Ca3GeN", "space_group": "Pm-3m", "property": "phonon spectrum", "method": {"name": "harmonic phonons by finite displacements in r²SCAN", "program": "The DFT code for the forces and phonopy 4.13 for the interpolation, with our own scripts for the force constants and sums", "known_error": "In our tests on crystals that r²SCAN makes magnetic metals, the highest optical frequency at Γ, without any longitudinal shift, was typically 4% from the measured one and at worst 19% (12 crystals), but it gave a stable ferromagnet (hcp Co) a large imaginary mode in two programs."}, "notes": ["The force constants are from frozen waves at 5 distinct wavevectors, on a superlattice that is at least 13 Å across.", "The electrons are smeared by 0.15 eV, which weakens any anomaly that comes from the Fermi surface.", "The sums over the modes are given whether or not the crystal survives to each temperature, and leave out anharmonicity, thermal expansion, the electrons' part and the spins' part.", "The k-points can move a metal's low modes far: in our tests a denser mesh raised one by half in one metal, and made a large imaginary one real in another.", "The spectrum is that of this magnetic state, and weak moments that the real metal lacks could hide an instability.", "An instability that the Fermi surface causes between the calculated wavevectors could be missed, as could a weak one to a uniform strain.", "The Debye temperature is that of a Debye spectrum with the same mean frequency, and can lie far from the usual one, which rests on the sound waves.", "The dispersion's lines are in the reciprocal axes of the conventional cell, and run from Γ up to the wave that doubles the primitive cell. A point with * is interpolated, which is least sure for the lowest branches, and can make a real mode imaginary."], "caution": "Some of these results are doubtful; see the notes after them.", "values": {"has_imaginary_modes": false, "highest_frequency_cm-1": 424, "optical_frequencies_at_gamma_cm-1": [118, 118, 118, 137, 137, 137, 261, 261, 261, 351, 351, 351], "frequencies_at_zone_boundary_cm-1": {"R": [42, 42, 42, 104, 104, 104, 212, 212, 212, 213, 213, 350, 409, 409, 409], "M": [44, 93, 103, 103, 143, 143, 148, 148, 190, 213, 213, 295, 360, 424, 424], "X": [92, 92, 103, 103, 109, 131, 139, 156, 156, 232, 232, 265, 349, 349, 409]}, "dispersion_cm-1": {"(ζ, 0, 0)": {"ζ = 0": [0, 0, 0, 118, 118, 118, 137, 137, 137, 261, 261, 261, 351, 351, 351], "ζ = 1/8*": [31, 31, 50, 116, 116, 120, 136, 138, 138, 258, 258, 261, 351, 351, 360], "ζ = 1/4*": [60, 60, 84, 112, 112, 128, 134, 143, 143, 249, 249, 262, 351, 351, 380], "ζ = 3/8*": [81, 81, 103, 107, 107, 132, 136, 151, 151, 238, 238, 264, 350, 350, 401], "ζ = 1/2": [92, 92, 103, 103, 109, 131, 139, 156, 156, 232, 232, 265, 349, 349, 409]}, "(ζ, ζ, 0)": {"ζ = 0": [0, 0, 0, 118, 118, 118, 137, 137, 137, 261, 261, 261, 351, 351, 351], "ζ = 1/8*": [40, 44, 69, 115, 118, 119, 132, 139, 144, 255, 256, 261, 351, 360, 361], "ζ = 1/4*": [68, 76, 96, 110, 118, 124, 132, 141, 167, 239, 241, 270, 354, 384, 385], "ζ = 3/8*": [66, 89, 98, 101, 134, 140, 142, 143, 185, 221, 222, 287, 358, 412, 412], "ζ = 1/2": [44, 93, 103, 103, 143, 143, 148, 148, 190, 213, 213, 295, 360, 424, 424]}, "(ζ, ζ, ζ)": {"ζ = 0": [0, 0, 0, 118, 118, 118, 137, 137, 137, 261, 261, 261, 351, 351, 351], "ζ = 1/8*": [48, 48, 81, 116, 116, 120, 128, 144, 144, 254, 254, 261, 360, 360, 362], "ζ = 1/4": [73, 73, 93, 101, 101, 103, 158, 172, 172, 234, 234, 285, 385, 385, 390], "ζ = 3/8*": [64, 64, 66, 97, 97, 99, 195, 201, 201, 217, 217, 328, 405, 405, 408], "ζ = 1/2": [42, 42, 42, 104, 104, 104, 212, 212, 212, 213, 213, 350, 409, 409, 409]}}, "density_of_states": {"bin_width_cm-1": 25, "percent_of_modes": [0, 1, 6, 17, 14, 8, 7, 6, 6, 7, 4, 3, 1, 0, 8, 5, 7]}, "mean_frequency_cm-1": 198, "mean_frequency_by_element_cm-1": {"Ca": 174, "Ge": 93, "N": 372}, "debye_temperature_of_the_mean_frequency_K": 379, "widest_gap_cm-1": 0, "zero_point_energy_meV_per_atom": 36.7, "vibrational_free_energy_meV_per_atom": {"50 K": 36, "100 K": 33, "200 K": 15, "298 K": -13, "600 K": -140, "1000 K": -367}, "vibrational_entropy_J_per_K_mol_atoms": {"50 K": 3.2, "100 K": 10.5, "200 K": 22.8, "298 K": 31.4, "600 K": 48.0, "1000 K": 60.6}, "isochoric_heat_capacity_J_per_K_mol_atoms": {"50 K": 6.9, "100 K": 14.3, "200 K": 20.6, "298 K": 22.7, "600 K": 24.3, "1000 K": 24.7}, "isochoric_specific_heat_at_298_K_J_per_g_K": 0.549, "mean_on_site_force_constant_N_per_m": {"Ca": 84, "Ge": 39, "N": 117}, "rms_displacement_along_one_axis_at_298_K_Å": {"Ca": 0.109, "Ge": 0.114, "N": 0.081}, "rms_displacement_along_one_axis_at_0_K_Å": {"Ca": 0.055, "Ge": 0.051, "N": 0.059}}, "structure": {"cell": {"a": 4.792}, "sites": [["Ca", "3c", 0, 0.5, 0.5], ["Ge", "1a", 0, 0, 0], ["N", "1b", 0.5, 0.5, 0.5]], "relaxed_in": "r²SCAN", "starting_structure": "a measured one from the Crystallography Open Database"}, "ground_state": {"method": "r²SCAN", "program": "dft", "energy_above_hull_meV_per_atom": 0, "magnetic_order": "ferromagnetic", "kind_of_order_is_decided_in_this_method": false}, "notes_on_the_results": {"notes": ["Those differ slightly, which adds to the error of any difference between the runs, and can by itself fail a check.", "The zone's boundary is listed only where a wave doubles the cell. The softest mode there has 100% of its kinetic energy on Ca. Ca moves furthest.", "The spectrum has no gap wider than 6 cm⁻¹.", "The forces are those of its calculated ferromagnetic order at 0 K.", "The remaining notes are on the crystal's structure and ground state.", "The magnetic order is undecided, since the lowest states are too close to rank with confidence. DFT often gives a metal weak moments that the real one lacks, so this one's may not be real."]}, "run_times": {"this_property": ["r²SCAN single point, 4 runs (5 atoms, 1,024 k-points, spin-polarised): 13 s to 4.3 min each on 4 vCPUs, summing to 11 min.", "r²SCAN single point, 4 runs (spin-polarised): from 4 s (5 atoms, 1,024 k-points) to 9 s (20 atoms, 256 k-points) on one H100 GPU, summing to 24 s.", "r²SCAN single point, 2 runs (spin-polarised): 97 s (10 atoms, 512 k-points) and 2.5 min (20 atoms, 256 k-points) on 16 vCPUs.", "r²SCAN single point, 2 runs (10 atoms, 512 k-points, spin-polarised): 7.7 to 14 min each on 4 vCPUs (Intel Xeon).", "phonopy, phonon spectrum and thermal properties from given force constants (5 atoms): 2 s on 4 vCPUs (AMD EPYC).", "phonopy, phonon density of states from given force constants (5 atoms): 1 s on 4 vCPUs (Intel Xeon).", "phonopy, phonon dispersion from given force constants (5 atoms): 2 s on 4 vCPUs (AMD EPYC).", "Together these used 3.3 vCPU-hours and 24 s of an H100."]}}